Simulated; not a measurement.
{"formula": "Ti2CrRh9", "space_group": "P4/mmm", "property": "magnetic moments under pressure", "method": {"name": "r²SCAN, from cells of slightly less and more volume with the shape and atoms relaxed, at 0 K", "program": "dft", "known_error": "In our tests of r²SCAN on three strongly magnetic metals, the net moment's fall with pressure was within 12% of the measured one in two of them, but three times too small in YFe₂, and in 29 crystals whose d ln m/d ln V was 1 or more, another meta-GGA found no magnetic order in half, and typically differed by a factor of two in the rest."}, "notes": ["The remaining notes are on the crystal's structure and ground state.", "r²SCAN puts the magnetic metals Cr, Fe and Co too low in energy beside many of their compounds, so one that has been made can seem unstable, most of all where that element is among its competing phases.", "r²SCAN can give a metal moments that are too large, or that the real one lacks, and can choose the wrong order."], "caution": "The crystal's structure or ground state is in some doubt; see the notes after the results.", "values": {"log_moment_slope_with_log_volume": 2.15, "hydrostatic_bulk_modulus_GPa": 245}, "structure": {"cell": {"a": 3.805, "c": 11.44}, "sites": [["Ti", "2g", 0, 0, 0.3343], ["Cr", "1a", 0, 0, 0], ["Rh", "1c", 0.5, 0.5, 0], ["Rh", "2e", 0, 0.5, 0.5], ["Rh", "2h", 0.5, 0.5, 0.3318], ["Rh", "4i", 0, 0.5, 0.1634]], "relaxed_in": "r²SCAN", "starting_structure": "a calculated one from the Alexandria database"}, "ground_state": {"method": "r²SCAN", "program": "dft", "energy_above_hull_meV_per_atom": 9, "magnetic_order": "antiferromagnetic"}, "notes_on_the_results": {"notes": ["With 2% less and more volume (steps of 0.02 in ln V), and the shape and atoms relaxed, in the same magnetic order, the pressure changes by +5.15 and −4.66 GPa, which is a bulk modulus of 245 GPa. Each 1% of volume changes a by 0.33% and c by 0.33%.", "The integral of the spin density's size, which is 0.30 μB per atom, changes by −4.37% when squeezed and by +4.23% when stretched, so d ln m/d ln V is 2.15.", "The remaining notes are on the crystal's structure and ground state.", "A non-collinear magnetic order, of which none was calculated, is likely to be lower.", "In its magnetic order, a distortion shifts atoms by up to 0.01 Å, which is averaged out in the structure that is given."]}, "run_times": {"this_property": ["r²SCAN relaxation in a fixed cell, 6 runs (48 atoms, 162 k-points, spin-polarised): from 4.5 min to 10 min (both of those: 3 steps) on 16 vCPUs (Intel Xeon), summing to 46 min."]}}